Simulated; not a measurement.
{"formula": "SrGeO3", "space_group": "Pm-3m", "property": "the elastic constants, and the bulk, shear and Young's moduli, in HSE06", "method": {"name": "small strains in HSE06, starting from the crystal as relaxed in HSE06", "program": "dft", "run_in": "HSE06", "as_run": ["The DFT code strained the relaxed crystal in HSE06. Its stresses are corrected for a coarse k-mesh by runs of r²SCAN."], "in_general": "The crystal is relaxed in HSE06, with D3 dispersion if its ground state is in HSE06+D3 or has layers, chains or molecules, and strained slightly along each independent direction, in its magnetic order. Each cell's atoms are relaxed on a coarse k-mesh, and r²SCAN's change of stress on a fine one corrects for that, except in magnetic, correlated or nearly gapless insulators. The moduli are Hill's means at 0 K. The DFT code relaxes the crystal and each strained cell's atoms, and gives the stresses. Our own scripts combine them and fit the constants."}, "notes": ["The DFT code strained the relaxed crystal in HSE06. Its stresses are corrected for a coarse k-mesh by runs of r²SCAN."], "values": {"bulk_modulus_in_HSE06_in_GPa": 194, "shear_modulus_in_HSE06_in_GPa": 136, "Young's_modulus_in_HSE06_in_GPa": 330}, "structure": {"cell": {"a": 3.797}, "sites": [["Sr", "1a", 0, 0, 0], ["Ge", "1b", 0.5, 0.5, 0.5], ["O", "3c", 0, 0.5, 0.5]], "relaxed_in": "HSE06", "starting_structure": "a measured one from the Crystallography Open Database"}, "notes_on_the_results": {"notes": ["Elastic constants in GPa (atoms relaxed under strains of about 1%): C₁₁ = 333, C₁₂ = 125, C₄₄ = 162.", "A polycrystal, by Hill's mean: bulk modulus 194 GPa, shear modulus 136 GPa, Young's modulus 330 GPa, Poisson's ratio 0.22.", "Held at the hybrid's lattice and not its own, and with its atoms relaxed, r²SCAN gives a bulk modulus of 198 GPa and a shear modulus of 138 GPa."]}, "run_times": {"this_calculation": ["r²SCAN relaxation in a fixed cell for the elastic constants, 3 runs (5 atoms, 500 k-points, 1 step): 5 to 7 s each on 4 vCPUs (AMD EPYC), summing to 18 s.", "HSE06 relaxation in a fixed cell for the elastic constants, 2 runs (5 atoms, 5×5×5 k-mesh, 1 step): 3 to 5 s each on 16 vCPUs (AMD EPYC).", "r²SCAN single point for the elastic constants, 4 runs (5 atoms): from 4 s (5×5×5 k-mesh) to 6 s (500 k-points) on 4 vCPUs (AMD EPYC), summing to 20 s.", "Together these used 4.7 vCPU-minutes."]}}